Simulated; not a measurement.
{"formula": "Y5PtS4", "space_group": "I4/mmm", "property": "plasma frequency and Fermi velocity", "method": {"name": "r²SCAN", "program": "The DFT code and BoltzTraP2 26.3.1", "known_error": "In our tests on 28 metals, its plasma frequencies missed the measured ones by 13% in the median and were mostly too high, most of all in the magnets Fe and FeSn, at 1.7 and 2.6 times the measured."}, "notes": ["BoltzTraP2 interpolated the bands from 1596 irreducible k-points. The sums over the Fermi surface are at 300 K, without spin–orbit coupling. The plasma frequency is Drude's, unscreened. All electrons are taken to have one mean free path λ, which isn't calculated. Correlations that make electrons heavier are left out."], "structure": {"cell": {"a": 3.933, "c": 28.367}, "sites": [["Y", "2a", 0, 0, 0], ["Y", "4e", 0, 0, 0.2026], ["Y", "4e", 0, 0, 0.399], ["Pt", "2b", 0, 0, 0.5], ["S", "4e", 0, 0, 0.105], ["S", "4e", 0, 0, 0.3009]], "relaxed_in": "r²SCAN", "starting_structure": "a calculated one from the Alexandria database"}, "values": {"plasma_frequency_eV": 4.16, "rms_fermi_velocity_1e5_m_per_s": 5.38, "resistivity_times_mean_free_path_1e-16_ohm_m2": 17.1, "lowest_plasma_frequency_eV": 3.29, "highest_plasma_frequency_eV": 4.53, "resistivity_times_mean_free_path_along_best_axis_1e-16_ohm_m2": 15.1, "resistivity_times_mean_free_path_along_worst_axis_1e-16_ohm_m2": 23.4}, "ground_state": {"method": "r²SCAN", "program": "dft", "energy_above_hull_meV_per_atom": 38, "magnetic_order": "none"}, "notes_on_the_results": {"notes": ["The plasma frequency is 4.53 eV in the ab plane and 3.29 along c, with a root mean square of 4.16. On their own k-mesh, these sums have 0.50 states per eV and atom at the Fermi level.", "The resistivity times λ is 15.1 × 10⁻¹⁶ Ω m² in the ab plane and 23.4 along c, with a harmonic mean of 17.1."]}, "run_times": {"this_property": ["r²SCAN single point with band energies (10 atoms, 200 k-points, bands at 45 k-points): 11 s on 4 vCPUs (AMD EPYC).", "r²SCAN single point with band energies, 8 runs (10 atoms, 200 k-points): from 10 s (bands at 119 k-points) to 29 s (bands at 1,596 k-points) on 16 vCPUs (AMD EPYC), summing to 2.0 min.", "BoltzTraP2, band interpolation and Boltzmann transport, 5 runs (10 atoms, 7 bands): from 5 s (45 irreducible k-points) to 33 s (1,596 irreducible k-points) on 4 vCPUs (AMD EPYC), summing to 77 s.", "Together these used 38 vCPU-minutes."]}}